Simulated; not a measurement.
{"formula": "Sr2MnGe2OS6", "space_group": "P-42_1m", "property": "magnetocrystalline anisotropy and orbital moments", "method": {"name": "r²SCAN with spin–orbit coupling, in the projected form, by second variation, without the spins' canting", "program": "dft", "known_error": "On insulators with first-row d³ or high-spin d⁵ ions in our tests, it missed the measured anisotropy by up to 0.35 meV per magnetic atom. On eight of those in the DFT code, second variation missed by up to 0.13 meV, which was half of that crystal's measured value, and gave the wrong sign for one with a tiny anisotropy. r²SCAN has no unique form for spins that can tilt. On 60 random magnets with small cells, in the DFT code but with older PAW data and coarser k-meshes, the spin–orbit part in its multicollinear form, which we trust less, differed from the projected form's by a median of 21%, and had the other sign for 6."}, "notes": ["The anisotropy is for 0 K, and includes the dipolar energy. We haven't tested the orbital moments against measurements.", "The remaining notes are on the crystal's structure and ground state.", "r²SCAN can choose the wrong magnetic order, or give one to a crystal that really has none."], "caution": "Some of these results are doubtful; see the notes after them.", "values": {"anisotropy_constant_MJ_per_m3": 0.039, "anisotropy_energy_meV_per_magnetic_atom": 0.068, "easy_axis": "c", "direction_is_clear_of_the_known_error": false, "orbital_moments_μB": {"spins along c": {"Mn": 0.005}, "spins along a": {"Mn": 0.004}}}, "structure": {"cell": {"a": 9.543, "c": 6.215}, "sites": [["Sr", "4e", 0.1577, 0.6577, 0.4956], ["Mn", "2a", 0, 0, 0], ["Ge", "4e", 0.3748, 0.8748, 0.0851], ["O", "2c", 0, 0.5, 0.7969], ["S", "4e", 0.3662, 0.8662, 0.7391], ["S", "8f", 0.062, 0.1795, 0.7483]], "relaxed_in": "r²SCAN", "starting_structure": "a measured one from the Crystallography Open Database"}, "ground_state": {"method": "r²SCAN", "program": "dft", "energy_above_hull_meV_per_atom": 0, "magnetic_order": "antiferromagnetic"}, "notes_on_the_results": {"notes": ["In the calculated order, spins are parallel out to 6.21 Å, and opposed in all of the Mn–Mn pairs at 6.75 Å and in all at 9.17 Å. The real crystal's pattern can be another.", "Spin–orbit coupling is added to the collinear state by second variation. In r²SCAN the spin moments within atomic spheres are Mn ±4.19 μB. Without spin–orbit coupling, and on a rough k-mesh, the gap is about 2.4 eV.", "The easy axis comes out as c. Spins at right angles to it, along a, cost 0.068 meV per magnetic atom more, so K = 0.0387 MJ/m³. In our tests on insulators semilocal functionals have missed by as much as this K, so which direction is easiest is in some doubt.", "In meV per magnetic atom, the energy along a less that along c is made of +0.047 from spin–orbit coupling in second variation and +0.021 from the dipolar fields between the atoms (without a sample's shape). Half the change in each element's spin–orbit energy is Sr −0.002, Mn +0.022, Ge +0.009, O +0.000, S +0.017. That splits what two elements cause together equally between them, and would add up to the first part if second order were exact.", "Orbital moments are means over a site's atoms, projected on orthogonalised (Löwdin) atomic orbitals, in second variation, and positive where parallel to the atom's spin.", "The dipolar part is summed over the spin density of the run without spin–orbit coupling. It leaves out each atom's field on itself, taking an atom to be all the points that lie nearest to it. With touching spheres as the atoms, it would be +0.017 meV per magnetic atom, in place of +0.021.", "In its projected form, r²SCAN sees the spin density only along the direction that is being tested, so a tilt of the spins away from that direction has no exchange field. Symmetry lets the spins cant when they lie along some of these directions. The projected form leaves out the energy of that canting, which can exceed the whole anisotropy, and reverse its sign. Second variation in the multicollinear form, which includes canting but can also give an ion a false anisotropy, above all one of spin ½, would make the whole energy along a less that along c +0.086 meV per magnetic atom, in place of +0.068.", "The finest k-mesh has 128 points, with a smearing of 0.05 eV. The directions are compared by their free energies at that smearing. The PAW data and the cutoff, of 594 eV, are the defaults of the DFT code.", "The remaining notes are on the crystal's structure and ground state.", "Without a U, the gap in r²SCAN of a compound with moments on an open d shell can be several times too narrow."]}, "run_times": {"this_property": ["r²SCAN single point (24 atoms, 16 k-points, spin-polarised): 22 s on 8 vCPUs (Intel Xeon).", "NumPy and SciPy, dipolar sum over the spin density: 26 s on 8 vCPUs (Intel Xeon).", "r²SCAN single point with force-theorem magnetic anisotropy, continued from the converged state, 3 runs (24 atoms, 16 k-points, spin-polarised): from 58 s to 3.1 min (128-point k-mesh for the non-self-consistent bands) on 8 vCPUs (Intel Xeon), summing to 6.7 min.", "Together these used 60 vCPU-minutes."]}}